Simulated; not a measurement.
{"formula": "Mn2Hf3S8", "space_group": "C2/m", "property": "infrared spectrum", "method": {"name": "r²SCAN, from the harmonic vibrations at Γ and the Born charges, with those charges from Berry phases, and with the electronic permittivity in PBEsol+U (U = 3.9 eV on Mn)", "program": "dft", "known_error": "In our tests of r²SCAN on 200 measured infrared and Raman lines of 41 crystals, half of the frequencies were within 1.6% and nine in ten within 7%, soft ones worst, but no intensity was compared with a measurement; none of those tests was on a magnet."}, "notes": ["By symmetry, the optical modes are 10Ag + 8Bg, seen in Raman spectra alone; and 7Au + 11Bu, seen in infrared spectra alone.", "Only a few kinds of bond are examined in naming a mode's motion, so it may also stretch others.", "The lines are at their harmonic, transverse frequencies. Stability away from Γ wasn't calculated. Intensities are areas, averaged over directions and for a mole of the formula as it's written. A relative one has the largest as 100, and is null where symmetry forbids the line. Brackets give the direction of the field that is absorbed. Only the main shares of the kinetic energy are given.", "The values leave out spin–orbit coupling.", "The remaining notes are on the crystal's structure and ground state.", "r²SCAN can choose the wrong magnetic order, or give one to a crystal that really has none."], "caution": "Some of these results are doubtful; see the notes after them.", "structure": {"cell": {"a": 12.002, "b": 7.289, "c": 6.407, "beta": 95.86}, "sites": [["Mn", "4i", 0.2822, 0, 0.9371], ["Hf", "2a", 0, 0, 0], ["Hf", "4h", 0, 0.254, 0.5], ["S", "4i", 0.1173, 0, 0.3493], ["S", "4i", 0.3813, 0, 0.6271], ["S", "8j", 0.1262, 0.2385, 0.851]], "relaxed_in": "r²SCAN", "starting_structure": "a calculated one from the Alexandria database"}, "values": {"infrared_active_lines": 18, "strongest_line_cm-1": 180, "its_intensity_km_per_mol": 2619, "total_intensity_km_per_mol": 8083, "highest_polar_longitudinal_frequency_cm-1": 367, "lines": [{"frequency_cm-1": 65, "symmetry": "Bg", "relative_intensity": null, "raman_active": true, "kinetic_energy": "Hf 91%"}, {"frequency_cm-1": 70, "symmetry": "Bu (⊥ b)", "relative_intensity": 3, "raman_active": false, "kinetic_energy": "Hf 88%"}, {"frequency_cm-1": 79, "symmetry": "Au (∥ b)", "relative_intensity": 1, "raman_active": false, "kinetic_energy": "Hf 68%, Mn 21%"}, {"frequency_cm-1": 83, "symmetry": "Bg", "relative_intensity": null, "raman_active": true, "kinetic_energy": "Hf 82%"}, {"frequency_cm-1": 96, "symmetry": "Ag", "relative_intensity": null, "raman_active": true, "kinetic_energy": "Mn 69%, S 31%"}, {"frequency_cm-1": 101, "symmetry": "Bu (⊥ b)", "relative_intensity": 4, "raman_active": false, "kinetic_energy": "Hf 51%, Mn 26%, S 22%"}, {"frequency_cm-1": 105, "symmetry": "Au (∥ b)", "relative_intensity": 0, "raman_active": false, "kinetic_energy": "Hf 46%, Mn 36%, S 18%"}, {"frequency_cm-1": 113, "symmetry": "Bu (⊥ b)", "relative_intensity": 15, "raman_active": false, "kinetic_energy": "S 39%, Hf 37%, Mn 24%"}, {"frequency_cm-1": 113, "symmetry": "Ag", "relative_intensity": null, "raman_active": true, "kinetic_energy": "Mn 63%, S 30%"}, {"frequency_cm-1": 128, "symmetry": "Ag", "relative_intensity": null, "raman_active": true, "kinetic_energy": "Hf 52%, S 35%"}, {"frequency_cm-1": 154, "symmetry": "Bg", "relative_intensity": null, "raman_active": true, "kinetic_energy": "S 96%"}, {"frequency_cm-1": 167, "symmetry": "Bu (⊥ b)", "relative_intensity": 25, "raman_active": false, "kinetic_energy": "S 65%, Hf 19%, Mn 16%"}, {"frequency_cm-1": 174, "symmetry": "Bu (⊥ b)", "relative_intensity": 35, "raman_active": false, "kinetic_energy": "S 53%, Mn 39%"}, {"frequency_cm-1": 180, "symmetry": "Bg", "relative_intensity": null, "raman_active": true, "kinetic_energy": "Mn 82%, Hf 16%", "motion": "stretches Mn–S"}, {"frequency_cm-1": 180, "symmetry": "Au (∥ b)", "relative_intensity": 100, "raman_active": false, "kinetic_energy": "S 79%, Hf 17%", "motion": "stretches Hf–S"}, {"frequency_cm-1": 188, "symmetry": "Bu (⊥ b)", "relative_intensity": 9, "raman_active": false, "kinetic_energy": "Mn 43%, Hf 34%, S 23%"}, {"frequency_cm-1": 189, "symmetry": "Ag", "relative_intensity": null, "raman_active": true, "kinetic_energy": "Mn 39%, Hf 31%, S 29%"}, {"frequency_cm-1": 196, "symmetry": "Au (∥ b)", "relative_intensity": 1, "raman_active": false, "kinetic_energy": "S 79%, Mn 19%", "motion": "stretches Mn–S"}, {"frequency_cm-1": 219, "symmetry": "Bu (⊥ b)", "relative_intensity": 40, "raman_active": false, "kinetic_energy": "S 77%", "motion": "stretches Hf–S"}, {"frequency_cm-1": 219, "symmetry": "Ag", "relative_intensity": null, "raman_active": true, "kinetic_energy": "S 89%", "motion": "stretches Mn–S"}, {"frequency_cm-1": 243, "symmetry": "Bg", "relative_intensity": null, "raman_active": true, "kinetic_energy": "S 98%", "motion": "stretches Hf–S"}, {"frequency_cm-1": 248, "symmetry": "Au (∥ b)", "relative_intensity": 5, "raman_active": false, "kinetic_energy": "S 98%", "motion": "stretches Hf–S"}, {"frequency_cm-1": 249, "symmetry": "Bg", "relative_intensity": null, "raman_active": true, "kinetic_energy": "S 98%", "motion": "stretches Hf–S"}, {"frequency_cm-1": 262, "symmetry": "Au (∥ b)", "relative_intensity": 12, "raman_active": false, "kinetic_energy": "S 88%", "motion": "stretches Hf–S and Mn–S"}, {"frequency_cm-1": 267, "symmetry": "Bg", "relative_intensity": null, "raman_active": true, "kinetic_energy": "S 95%", "motion": "stretches Hf–S"}, {"frequency_cm-1": 268, "symmetry": "Bu (⊥ b)", "relative_intensity": 24, "raman_active": false, "kinetic_energy": "S 87%", "motion": "stretches Hf–S"}, {"frequency_cm-1": 273, "symmetry": "Ag", "relative_intensity": null, "raman_active": true, "kinetic_energy": "S 96%", "motion": "stretches Hf–S"}, {"frequency_cm-1": 291, "symmetry": "Ag", "relative_intensity": null, "raman_active": true, "kinetic_energy": "S 95%", "motion": "stretches Hf–S"}, {"frequency_cm-1": 291, "symmetry": "Bu (⊥ b)", "relative_intensity": 5, "raman_active": false, "kinetic_energy": "S 86%", "motion": "stretches Hf–S"}, {"frequency_cm-1": 311, "symmetry": "Bg", "relative_intensity": null, "raman_active": true, "kinetic_energy": "S 97%", "motion": "stretches Hf–S and Mn–S"}, {"frequency_cm-1": 316, "symmetry": "Bu (⊥ b)", "relative_intensity": 4, "raman_active": false, "kinetic_energy": "S 95%", "motion": "stretches Hf–S"}, {"frequency_cm-1": 319, "symmetry": "Ag", "relative_intensity": null, "raman_active": true, "kinetic_energy": "S 98%", "motion": "stretches Hf–S"}, {"frequency_cm-1": 331, "symmetry": "Au (∥ b)", "relative_intensity": 2, "raman_active": false, "kinetic_energy": "S 99%", "motion": "stretches Hf–S"}, {"frequency_cm-1": 335, "symmetry": "Bu (⊥ b)", "relative_intensity": 23, "raman_active": false, "kinetic_energy": "S 90%", "motion": "stretches Hf–S and Mn–S"}, {"frequency_cm-1": 347, "symmetry": "Ag", "relative_intensity": null, "raman_active": true, "kinetic_energy": "S 99%", "motion": "stretches Hf–S and Mn–S"}, {"frequency_cm-1": 376, "symmetry": "Ag", "relative_intensity": null, "raman_active": true, "kinetic_energy": "S 97%", "motion": "stretches Hf–S and Mn–S"}]}, "ground_state": {"method": "r²SCAN", "program": "dft", "energy_above_hull_meV_per_atom": 40, "magnetic_order": "antiferromagnetic"}, "notes_on_the_results": {"notes": ["HSE06 gave no electronic permittivity. The response to a field didn't converge with the k-points of our usual mesh, and no finer one was run. So PBEsol stood in for HSE06, with a U of 3.9 eV on Mn. In our tests PBEsol+U's value was 8 to 34% above HSE06's in seven magnets, and 81% in one with a narrow gap, so it doesn't compare well with another crystal's in HSE06.", "The Born charges, as means over directions and each element's atoms, are 2.65 for Mn, 5.33 for Hf and −2.66 for S. A line's dipole needn't follow from the mean Born charges, since their principal values run from 3.24 to 7.23 for Hf and from −3.79 to −1.00 for S.", "The remaining notes are on the crystal's structure and ground state.", "Without a U, the gap in r²SCAN of a compound with moments on an open d shell can be several times too narrow."]}, "run_times": {"this_property": ["r²SCAN finite-difference Γ-point phonons with their ground state (26 atoms, 48 k-points, spin-polarised): 15 min on 16 vCPUs (AMD EPYC).", "r²SCAN single point with Berry-phase polarisation, 24 runs (26 atoms, 90 k-points, spin-polarised): 25 s to 2.7 min each on 16 vCPUs, summing to 39 min.", "HSE06 single point (26 atoms, 18 k-points, spin-polarised): 3.1 min on 16 vCPUs (Intel Xeon).", "HSE06 DFPT permittivity and Born charges with their ground state (26 atoms, 18 k-points, spin-polarised): 83 min on 32 vCPUs (Intel Xeon).", "PBEsol+U single point (26 atoms, 16 k-points, spin-polarised): 44 s on 4 vCPUs (Intel Xeon).", "PBEsol+U single point (26 atoms, 72 k-points, spin-polarised): 25 s on 16 vCPUs (Intel Xeon).", "PBEsol+U single point with band energies, 2 runs (26 atoms, 72 k-points, spin-polarised): 37 s (bands at 13 k-points) and 77 s (bands at 89 k-points) on 16 vCPUs (Intel Xeon).", "PBEsol+U DFPT permittivity and Born charges with their ground state (26 atoms, 48 k-points, further k-points of its own for the field's response, spin-polarised): 9.7 min on 16 vCPUs (Intel Xeon).", "Together these used 63 vCPU-hours."]}}